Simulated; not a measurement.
{"formula": "MgCoSiO4", "space_group": "Pnma", "property": "lattice thermal conductivity", "of": {"temperature_K": 600}, "method": {"name": "the phonons' Boltzmann equation with three-phonon, four-phonon and isotope scattering but none by spins, and wave-like tunnelling between branches, on forces from r²SCAN+U", "program": "The DFT code, phono3py 4.13 and FourPhonon 1.3, with our own scripts for the force constants", "known_error": "In our test of r²SCAN near 300 K on 44 crystals that are bonded in three dimensions, it lay typically 13% above single crystals' measured values and 50% above polycrystals', and one in ten was off by a factor of 2. None of those was a metal or a magnet, or held hydrogen."}, "notes": ["The crystal is taken as perfectly ordered, and any mixing of its elements on one kind of site, as in a solid solution, would usually lower the conductivity, and greatly if their masses differ widely.", "The conductivity is a mean over directions, for the perfect lattice as it is at 0 K, whether or not that survives to this temperature.", "The force constants were fitted to the forces in 26 randomly displaced supercells, with Born charges found by perturbation theory with PBEsol+U, on the crystal as relaxed in that, with a U of 3.32 eV on Co.", "The strongest bonds set the cubic forces' share, which says little of a loosely held atom.", "The carriers' medians are weighted by the heat that each mode carries, and that of the free path needn't be the product of the other two. These medians follow whichever modes still carry the heat, so more scattering can raise them.", "Branches are counted from the lowest at each wavevector.", "The phonons' mesh has 189 wavevectors, and a listed mode's share of the heat is that of all its equivalent wavevectors together. The modes nearest Γ also stand for the longer waves that the mesh misses, so their shares, and those of the lowest frequencies, depend on the mesh.", "Tunnelling between branches is in the conductivity, and is left out of the shares of the heat and of the medians.", "An element's sites are numbered in the order in which the structure lists them.", "The heat capacity and the diffusivity too are the vibrations' alone.", "Wavevectors q are in the reciprocal axes of the conventional cell.", "The remaining notes are on the crystal's structure and ground state.", "In our tests on oxides, the gap in r²SCAN with a U missed measured ones by 0.5 eV on average, and was about as often too wide as too narrow.", "r²SCAN+U can choose the wrong magnetic order, or give one to a crystal that really has none."], "values": {"conductivity_W_per_m_K": 4.1, "conductivity_by_axis_W_per_m_K": {"a": 2.7, "b": 4.5, "c": 5.2}, "isotopically_pure_conductivity_W_per_m_K": 4.2, "conductivity_in_100_nm_grains_W_per_m_K": 3.4, "conductivity_by_axis_within_one_100_nm_grain_W_per_m_K": {"a": 2.2, "b": 3.8, "c": 4.1}, "frequency_below_which_heat_is_carried_in_100_nm_grains_cm-1": {"50%": 101, "90%": 321}, "percent_of_heat_by_the_lowest_three_branches_in_100_nm_grains": 56, "lattice_thermal_diffusivity_mm2_per_s": 1.2, "isochoric_heat_capacity_MJ_per_m3_K": 3.53, "heat_carriers": {"median_free_path_nm": 13, "median_speed_km_per_s": 3.9, "median_lifetime_ps": 3.2, "percent_of_heat_capacity_that_carries_half_the_heat": 0.68}, "frequency_below_which_heat_is_carried_cm-1": {"50%": 86, "90%": 268}, "percent_of_heat_by_frequency_cm-1": {"0 to 100": 58, "100 to 150": 19, "150 to 200": 7, "200 to 250": 5, "250 to 300": 2, "300 to 350": 2, "350 to 400": 1, "400 to 450": 1, "450 to 500": 1, "over 500": 5}, "percent_of_heat_by_branch": {"1": 19, "2": 28, "3": 17, "4": 7, "5": 4, "6": 2, "7 to 84": 24}, "modes_that_carry_the_most_heat": [{"branch": 3, "at": "q = (0, 0, 1/9)", "equivalent_wavevectors": 2, "frequency_cm-1": 69, "speed_km_per_s": 8.7, "lifetime_ps": 13, "percent_of_heat": 6.6}, {"branch": 2, "at": "q = (0, 1/7, 1/9)", "equivalent_wavevectors": 4, "frequency_cm-1": 51, "speed_km_per_s": 4.5, "lifetime_ps": 21, "percent_of_heat": 5.4}, {"branch": 2, "at": "q = (1/3, 0, 1/9)", "equivalent_wavevectors": 4, "frequency_cm-1": 59, "speed_km_per_s": 4.3, "lifetime_ps": 16, "percent_of_heat": 4.6}, {"branch": 3, "at": "q = (0, 1/7, 0)", "equivalent_wavevectors": 2, "frequency_cm-1": 59, "speed_km_per_s": 7.2, "lifetime_ps": 10, "percent_of_heat": 3.6}, {"branch": 2, "at": "q = (1/3, 1/7, 1/9)", "equivalent_wavevectors": 8, "frequency_cm-1": 69, "speed_km_per_s": 4.1, "lifetime_ps": 5.5, "percent_of_heat": 2.4}, {"branch": 4, "at": "q = (1/3, 0, 0)", "equivalent_wavevectors": 2, "frequency_cm-1": 75, "speed_km_per_s": 6.4, "lifetime_ps": 5.5, "percent_of_heat": 2.4}, {"branch": 3, "at": "q = (0, 1/7, 1/9)", "equivalent_wavevectors": 4, "frequency_cm-1": 87, "speed_km_per_s": 7.6, "lifetime_ps": 3.3, "percent_of_heat": 2.3}, {"branch": 1, "at": "q = (1/3, 1/7, 1/9)", "equivalent_wavevectors": 8, "frequency_cm-1": 63, "speed_km_per_s": 3.9, "lifetime_ps": 5.6, "percent_of_heat": 2.2}], "heat_capacity_weighted_anharmonic_linewidth_percent_of_frequency": 3.5, "cubic_forces_at_classical_thermal_displacements_percent_of_harmonic": 19, "four_phonon_percent_of_heat_carrying_phonons_scattering": 10, "tunnelling_percent_of_conductivity": 17}, "structure": {"cell": {"a": 10.253, "b": 5.975, "c": 4.782}, "sites": [["Mg", "4c", 0.2237, 0.25, 0.492], ["Co", "4a", 0, 0, 0], ["Si", "4c", 0.4048, 0.25, 0.9272], ["O", "4c", 0.0527, 0.25, 0.7108], ["O", "4c", 0.4048, 0.25, 0.2671], ["O", "8d", 0.1649, 0.5333, 0.2805]], "relaxed_in": "r²SCAN+U (U = 2.3 eV on Co)", "starting_structure": "a calculated one from the Open Quantum Materials Database"}, "ground_state": {"method": "r²SCAN+U", "program": "dft", "energy_above_hull_meV_per_atom": 0, "magnetic_order": "antiferromagnetic"}, "notes_on_the_results": {"notes": ["The forces are those of the antiferromagnetic state that was calculated, at 0 K. Its spins or orbitals then have less symmetry than the crystal, so the fit averages the force constants over their domains, and misses the harmonic forces by 0.3%. Heat that the spins carry is left out, and so is their scattering of phonons. That scattering would lower the lattice's part, above all where the spins are disordered. In our test at 300 K, MnF₂, MnO and MnTe, and NiO and Fe₂O₃ with a U, came out at 0.7 to 1.4 times their measured conductivities, but Cr₂O₃ at 3.4 times.", "The conductivity would be 10% higher without four-phonon scattering, and unchanged in the relaxation-time approximation.", "Our own correction for the longest sound waves, which phono3py's mesh samples poorly, gives 13% of the conductivity.", "The grains' walls are taken to scatter every phonon. The conductivity in grains includes 0.70 W/(m K) of tunnelling, which was calculated again with the walls' scattering added to the modes' widths. The values by axis within one grain include tunnelling.", "Tunnelling isn't calculated again for the mean values without four-phonon scattering and with one isotope of each element, but is held at 0.70 W/(m K).", "By the fitted force constants, the lowest optical mode at Γ is 85 cm⁻¹, moving the atoms mostly along b, with 56% of its kinetic energy on Co, 26% on O (12% on O3) and 12% on Si; and the lowest mode of the waves that double the cell, at q = (1/2, 0, 0), is 61 cm⁻¹, moving the atoms mostly along b, with 41% of its kinetic energy on Co, 34% on O (17% on O3), 15% on Si and 11% on Mg. A mode can be low because its atoms are heavy, so these shares needn't show which atom is held most loosely.", "A separate calculation of its harmonic spectrum, by frozen waves, found no imaginary mode at its own wavevectors."]}, "run_times": {"this_property": ["Drawing of randomly displaced supercells: 4 s on 4 vCPUs (Intel Xeon).", "r²SCAN+U single point, 30 runs (spin-polarised): from 1.7 min (224 atoms, 2 k-points) to 15 min (280 atoms, 4 k-points) on 16 vCPUs, summing to 2.5 h.", "PBEsol+U single point, 2 runs (56 atoms, 16 k-points, spin-polarised): 38 to 42 s each on 4 vCPUs (Intel Xeon).", "PBEsol+U single point (56 atoms, 72 k-points, spin-polarised): 33 s on 16 vCPUs (Intel Xeon).", "PBEsol+U search for the lowest filling of the orbitals (56 atoms, 4 k-points, spin-polarised, light settings): 2.9 min on 4 vCPUs (Intel Xeon).", "PBEsol+U relaxation (56 atoms, 16 k-points, spin-polarised, 5 steps): 27 s on 16 vCPUs (Intel Xeon).", "PBEsol+U single point with band energies, 2 runs (56 atoms, 72 k-points, spin-polarised): 72 s (bands at 15 k-points) and 2.9 min (bands at 55 k-points) on 16 vCPUs (Intel Xeon).", "PBEsol+U DFPT permittivity and Born charges with their ground state (56 atoms, 24 k-points, 96-point k-mesh for the field's response in a reduced basis, spin-polarised): 10 min on 32 vCPUs (Intel Xeon).", "phono3py and FourPhonon, phonon Boltzmann transport with three-phonon scattering and randomly sampled four-phonon processes, after a fit of force constants to given forces (28 atoms, 189 three-phonon q-points): 4.4 min on 16 vCPUs (AMD EPYC).", "Together these used 48 vCPU-hours."]}}